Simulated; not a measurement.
{"formula": "Rb3NaAu2As2", "space_group": "Pm", "property": "orbital make-up of the electronic states", "method": {"name": "r²SCAN+rVV10, with Löwdin's projections of the states", "program": "our DFT code", "known_error": "In our tests on 61 crystals, our DFT code and VASP agreed within 0.05 eV on a centre and 1 point on a share nine times in ten, but another choice of orbitals often changes a share by 10 to 60% of itself, and typically moves a centre by 0.1 eV, or by 0.3 for an early metal's d and 0.7 for a metal's p."}, "notes": ["Our DFT code projects the states on free atoms' orbitals, made orthogonal by Löwdin's method, and our own script averages over energy, so counts and shares are approximate.", "A shell's centre is the mean energy of the middle 80% of its filled states, over all its element's atoms, and its marks are the means around their 10% and 90% points. Its count includes its share of the bonds, so a formally empty shell has one too.", "Energies are from the valence-band top, and states are counted down to −12 eV, or −17 for Rb 4p, As 4s and As 4p. A shell may have gaps between its marks, so its centre is a mean and needn't be a level. Weight in a distant band can pull a mark far out, and the centre too.", "The shares of the highest filled and the lowest empty state are means over any states that are degenerate with them. Those within 0.3 eV can differ, since a flatter band nearby can outweigh that state.", "These states are calculated without spin–orbit coupling, which would split Au 5d and Rb 4p."], "caution": "Some of these results are doubtful; see the notes after them.", "values": {"filled_shells": {"Rb 4p": {"electrons_per_atom": 6.0, "centre_eV": -11.98, "lower_mark_eV": -12.4, "upper_mark_eV": -11.6}, "Au 5d": {"electrons_per_atom": 9.7, "centre_eV": -3.8, "lower_mark_eV": -4.8, "upper_mark_eV": -2.7}, "As 4s": {"electrons_per_atom": 1.8, "centre_eV": -9.89, "lower_mark_eV": -11.0, "upper_mark_eV": -5.9}, "As 4p": {"electrons_per_atom": 4.4, "centre_eV": -1.58, "lower_mark_eV": -4.6, "upper_mark_eV": -0.2}}, "shares_within_0.3_eV_of_the_valence_band_top_percent": {"As 4p": 74, "Au 5d": 13, "the rest": 13}, "shares_within_0.3_eV_of_the_conduction_band_bottom_percent": {"As 4p": 11, "As 4s": 3, "Au 5d": 3, "the rest": 83}, "shares_of_the_highest_filled_state_percent": {"As 4p": 78, "Au 5d": 12, "the rest": 10}, "shares_of_the_lowest_empty_state_percent": {"As 4p": 10, "As 4s": 3, "Au 5d": 3, "the rest": 84}}, "structure": {"cell": {"a": 6.213, "b": 6.169, "c": 6.465, "beta": 105.22}, "sites": [["Rb", "1a", 0, 0, 0], ["Rb", "1a", 0.3586, 0, 0.6702], ["Rb", "1b", 0.0735, 0.5, 0.3434], ["Na", "1b", 0.6939, 0.5, 0.6483], ["Au", "2c", 0.5414, 0.2478, 0.1885], ["As", "1a", 0.7923, 0, 0.4506], ["As", "1b", 0.3265, 0.5, 0.9071]], "relaxed_in": "r²SCAN+rVV10", "starting_structure": "a calculated one from the Open Quantum Materials Database"}, "ground_state": {"method": "r²SCAN+rVV10", "program": "our DFT code", "energy_above_hull_meV_per_atom": 33, "magnetic_order": "none"}, "notes_on_the_results": {"notes": ["The highest energy at which Rb 4p holds most of the states is −11.50 eV, and the next band begins 0.65 eV above that.", "The rest of the states lies in shells that aren't named, such as most elements' outer s, or in no orbital, as between the atoms. At the conduction-band bottom it is so large that the named shells are a poor description. Most metals' empty p shells aren't projected on, so their neighbours' counts and shares take in part of that weight.", "The remaining notes are on the crystal's structure and ground state.", "At its size, the gap in r²SCAN+rVV10 is typically 20 to 40% too narrow, by our tests, and can be under half the real one."]}, "run_times": {"this_property": ["Our DFT code, r²SCAN+rVV10 single point with density of states (8 atoms, 80 k-points, 810-point k-mesh for the density of states): 64 s on 16 vCPUs (Intel Xeon)."]}}